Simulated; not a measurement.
{"formula": "Sr2Zn15Al2", "space_group": "R-3m", "property": "Bader charges", "method": {"name": "r²SCAN, with Bader's analysis of the density", "program": "our DFT code", "known_error": "In our tests on over 100 crystals, our DFT code's and VASP's mean charges of an element differed by 0.01 e in the median, and by about 0.3 e at most, in perchlorates, where our DFT code's match a calculation with all the electrons."}, "notes": ["Sites are numbered by element in the order of the structure's list, and are given only where an element's atoms differ by 0.05 e or more.", "A Bader charge is not an oxidation state: in a salt it's usually smaller, and in an alloy it also counts how the atoms share the space.", "Our own script averages the atoms' charges, and gives any maximum of the density on a bond between two like atoms of a non-metal or metalloid to those atoms.", "Electrons between the atoms, as in an electride, count as an atom's unless the density has a maximum there."], "structure": {"cell": {"a": 9.093, "c": 13.234}, "sites": [["Sr", "6c", 0, 0, 0.3402], ["Zn", "9d", 0.5, 0, 0.5], ["Zn", "18f", 0.2916, 0, 0], ["Zn", "18h", 0.1649, 0.8351, 0.4897], ["Al", "6c", 0, 0, 0.0985]], "relaxed_in": "r²SCAN", "starting_structure": "a calculated one from the Alexandria database"}, "values": {"mean_charges_e": {"Sr": 1.29, "Zn": -0.22, "Al": 0.35}, "charges_of_unlike_sites_e": {"Zn1": -0.25, "Zn2": -0.18, "Zn3": -0.24}, "mean_basin_volumes_Å3": {"Sr": 18.2, "Zn": 16.6, "Al": 15.3}}, "ground_state": {"method": "r²SCAN", "program": "our DFT code", "energy_above_hull_meV_per_atom": 43, "magnetic_order": "none"}, "run_times": {"this_property": ["Our DFT code, r²SCAN single point with Bader charges (19 atoms, 7×7×7 k-mesh): 19 s on 16 vCPUs (AMD EPYC)."]}}